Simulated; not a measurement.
{"formula": "KNaAuSb", "space_group": "Amm2", "property": "effective masses", "method": {"name": "r²SCAN+rVV10 without spin–orbit coupling or phonons, as the bare bands' conductivity masses, averaged over each edge's carriers at 300 K", "program": "The DFT code and BoltzTraP2 26.3.1", "known_error": "In our tests against HSE06 with spin–orbit coupling, r²SCAN's mean masses were 8% off for the electrons of 12 semiconductors and 13% off for the holes of nine, which were mostly too light."}, "notes": ["A carrier's mass is the harmonic mean over directions.", "The distance to the next band is the least at one k-point, among the states within 0.1 eV of the edge.", "Spin–orbit coupling on its heavy atoms can change the masses markedly.", "Coordinates of k are in the reciprocal axes of the conventional cell.", "The remaining notes are on the crystal's structure and ground state.", "Without spin–orbit coupling, a narrow gap in r²SCAN+rVV10 of a compound of Sb, Te, Hg or Tl can be too wide as well as too narrow."], "values": {"electron_mass_mₑ": 0.24, "electron_masses_by_direction_mₑ": {"along a": 0.11, "along c": 0.51, "along b": 0.56}, "electron_density_of_states_mass_mₑ": 0.3, "effective_density_of_conduction_states_at_300_K_per_cm3": 4.1e+18, "conduction_bottom_at": "Γ", "distance_to_the_next_conduction_band_eV": 0.48, "hole_mass_mₑ": 0.96, "hole_masses_by_direction_mₑ": {"along a": 0.77, "along b": 0.92, "along c": 1.4}, "hole_density_of_states_mass_mₑ": 0.9, "effective_density_of_valence_states_at_300_K_per_cm3": 2.1e+19, "valence_top_at": "zone-boundary point k = (0, 1, 0)", "distance_to_the_next_valence_band_eV": 0.41}, "structure": {"cell": {"a": 6.115, "b": 9.906, "c": 7.754}, "sites": [["K", "4d", 0, 0.1751, 0], ["Na", "4e", 0.5, 0.1702, 0.3344], ["Au", "4c", 0.2525, 0, 0.6562], ["Sb", "2a", 0, 0, 0.3773], ["Sb", "2b", 0.5, 0, 0.9398]], "relaxed_in": "r²SCAN+rVV10", "starting_structure": "a calculated one from the Open Quantum Materials Database"}, "ground_state": {"method": "r²SCAN+rVV10", "program": "dft", "energy_above_hull_meV_per_atom": 37, "magnetic_order": "none"}, "run_times": {"this_property": ["r²SCAN+rVV10 single point with band energies (8 atoms, 96 k-points, bands at 48 k-points): 41 s on 4 vCPUs (Intel Xeon).", "r²SCAN+rVV10 single point with band energies, 5 runs (8 atoms, 96 k-points): from 11 s (bands at 320 k-points) to 32 s (bands at 252 k-points) on 16 vCPUs, summing to 1.8 min.", "BoltzTraP2, band interpolation and Boltzmann transport (8 atoms, 3 bands, 775 irreducible k-points): 27 s on 4 vCPUs (AMD EPYC).", "Together these used 33 vCPU-minutes."]}}